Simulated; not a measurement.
{"formula": "Ag0.367Cu0.633GaO2", "space_group": "R-3m", "property": "random alloy", "of": {"alloy": "Ag1-xCuxGaO2", "x": 0.633}, "method": {"name": "r²SCAN on a special quasirandom cell of 120 atoms, at 0 K and without the entropy of mixing; the gap is HSE06's without spin–orbit coupling, self-consistent on one k-point, plus what a dense mesh adds in the end members, and with degenerate band edges averaged", "program": "The DFT code, and icet 4.0 for the arrangement", "known_error": "In our tests on 80 compounds of Cu or Ag, HSE06 missed the measured gap by 0.35 eV on average, and was usually too narrow; in 15 alloys, mostly of tetrahedral semiconductors, its bowing was 0.2 eV off on average."}, "notes": ["The distances are means over each shared site's 2 nearest atoms.", "The formation energy is relative to fcc Cu, fcc Ag, α-Ga and O₂ molecules.", "r²SCAN binds monovalent Cu in oxides too weakly against divalent Cu and the metal, by about 0.1 eV for each Cu atom in our test against measurement. So it makes Cu₂O unstable against CuO and Cu, though the real one is stable.", "Coordinates of k are in the reciprocal axes of the conventional cell."], "values": {"band_gap_eV": 2.21, "band_gap_with_spin_orbit_eV": 2.2, "gap_type": "indirect", "valence_top_at": "near k = (0.27, 0.33, 1.48)", "conduction_bottom_at": "Γ", "least_direct_gap_at_the_points_calculated_eV": 3.52, "bowing_at_this_x_eV": 0.48, "end_members_gaps_in_this_structure_eV": {"AgGaO2": 2.02, "CuGaO2": 2.45}, "mixing_energy_meV_per_atom": 12.6, "interaction_parameter_eV_per_shared_site": 0.216, "formation_energy_eV_per_atom": -1.465, "density_g_per_cm3": 6.68, "volume_Å3_per_atom": 11.28, "volume_above_vegards_law_percent": -0.1, "mean_nearest_neighbour_distances_Å": {"Ag–O": 2.05, "Cu–O": 1.88}}, "structure": {"cell": {"a": 2.971, "c": 17.698}, "sites": [[{"Ag": 0.367, "Cu": 0.633}, "3a", 0, 0, 0], ["Ga", "3b", 0, 0, 0.5], ["O", "6c", 0, 0, 0.1097]], "relaxed_in": "r²SCAN", "starting_structure": "one between the relaxed AgGaO2 and CuGaO2, both begun in the structure of AgGaO2, which is a calculated one from the Open Quantum Materials Database"}, "ground_state": {"method": "r²SCAN", "program": "dft", "energy_above_hull_meV_per_atom": 35}, "notes_on_the_results": {"notes": ["The bowing is of the gap from near k = (0.27, 0.33, 1.48) to Γ, which is 2.10 eV in AgGaO2 and 2.45 in CuGaO2.", "Among measured and predicted phases the hull is of Ga2O3 (C2/m), CuGaO2 (R-3m), CuO (C2/c) and Ag, and lies 22 meV per atom below the end members in this structure, from which the mixing energy is taken.", "The structure is the supercell's average, in AgGaO2's symmetry, and the atoms lie up to 0.17 Å from its sites. A learned potential took the relaxation's first steps, and DFT finished it."]}, "run_times": {"this_property": ["r²SCAN single point, 6 runs: from 3 s (4 atoms, 200 k-points, light settings) to 6 s (4 atoms, 240 k-points) on 4 vCPUs, summing to 28 s.", "r²SCAN relaxation (4 atoms, 256 k-points, 6 steps): 5 s on 4 vCPUs (Intel Xeon 6975P-C).", "r²SCAN single point with band energies, 2 runs (4 atoms, 256 k-points): 6 s (bands at 150 k-points) and 6 s (bands at 21 k-points) on 4 vCPUs (AMD EPYC).", "The learned potential PET-MAD, first guess at the structure, which DFT may not use (4 atoms): 11 s on 4 vCPUs (AMD EPYC).", "r²SCAN single point, 3 runs (4 atoms): from 3 s (240 k-points) to 4 s (1,323 k-points) on 4 vCPUs (AMD EPYC), summing to 11 s.", "r²SCAN relaxation (4 atoms, 256 k-points, 5 steps): 5 s on 4 vCPUs (AMD EPYC).", "r²SCAN relaxation (120 atoms, 2×2×2 k-mesh, 4 steps): 2.1 min on 16 vCPUs (Intel Xeon).", "r²SCAN single point with band energies, 4 runs (4 atoms): from 2 s (30 k-points, bands at 4 k-points) to 3 s (256 k-points, bands at 25 k-points) on 4 vCPUs (AMD EPYC), summing to 10 s.", "r²SCAN single point with band energies (120 atoms, 1 k-point, bands at 16 k-points): 77 s on 16 vCPUs (AMD EPYC).", "The learned potential PET-MAD, relaxations of the shaken end members, with the choice of their supercell (120 atoms): 56 s on 4 vCPUs (AMD EPYC).", "HSE06 single point with band energies, 4 runs (4 atoms, bands at 4 k-points): from 6 s to 12 s (both of those: 30 k-points) on 16 vCPUs, summing to 39 s.", "icet and the learned potential PET-MAD, search for a special quasirandom structure, and its relaxation to start DFT from (120 atoms): 37 s on 4 vCPUs (AMD EPYC).", "r²SCAN+SOC single point with band energies, 2 runs (4 atoms, 30 k-points, bands at 4 k-points): 3 s each on 4 vCPUs (AMD EPYC).", "HSE06 single point with unfolded bands (120 atoms, 1 k-point, bands at 4 k-points): 72 min on 16 vCPUs (Intel Xeon).", "Together these used 21 vCPU-hours.", "Its runs, timed or not, include those on its pure end members."]}}